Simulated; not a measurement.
{"material": "AlN with Gd on 16.7% of the cation sites, stress-free", "series": ["AlN with 8 X on cation sites, in a cell of 48 formula units, stress-free: the element X changes", "AlN with n Gd on cation sites, in a cell of 48 formula units, stress-free: the number n changes", "Wurtzites with 8 Gd on cation sites, in a cell of 48 formula units, stress-free: the host changes"], "method": "Plane-wave PAW DFT in our DFT code, with static nuclei, in a neutral periodic cell of 48 formula units, Al40Gd8N48. Structures were searched with the learned potential PET-MAD, which also proposed the steps, and relaxed on r²SCAN+rVV10's forces at the k-point (¼, ¼, ¼). Values in r²SCAN, PBEsol and LDA are each relaxed again in that functional, on its own lattice, and HSE06's are single points on the r²SCAN+rVV10 structures. Energies, gaps and charges are taken on four k-points that include Γ, after a search for lower electronic states, which also tries spin in the main method, and in the others if the gap is narrow. A gap is between the last filled and the first empty level there, a defect's included. The smooth cutoff is centred at 570 eV, or 510 eV in HSE06. The cell's size and c/a are free, and it keeps its hexagonal shape. The cations are in one fixed quasi-random arrangement. The 4f shell of Gd is held in the core. Coordinations are Hoppe's effective ones, with their weighted bond lengths. The dopants' and vacancies' sites aren't searched again in the reversed state, so it can differ in energy. Uniform reversal is a climbing elastic band on which the columns of atoms along c are held in step. The atoms are otherwise free. A barrier is its top over the starting state. That top wasn't tested for a second unstable direction, so a lower way may lie beside it. The polarisation is half the charge that a reversal moves along c, by Berry phases. Those phases, and the images' and the reversed state's energies, are at (¼, ¼, ¼). The steepest slope is the field along c at which the band's own path would run downhill throughout. Nothing is relaxed in a field, so it only estimates the intrinsic coercive field. Real films switch by nuclei and moving walls, at lower fields. The free path holds no atoms, and its barrier depends on the cell's size. It was searched with PET-MAD, on which its way between the saddles rests. The other methods have only the saddle that is highest in the main one.", "known_errors": ["The checks against measurements give mean differences, for r²SCAN+rVV10 unless another method is named. Our marks were set beforehand. A value's is in brackets, and changes between compositions or stresses have to be within 50% of their size, with 80% going the right way.", "The polarisation, against the remanent one of AlScN, AlBN, AlYN, AlGdN, GaScN and ZnMgO films: 7% off on 15 values (mark 10%); the changes are 37% off; 6 of 6 go the right way. This met our marks.", "The steepest slope of a uniform reversal's energy against its polarisation, in stress-free cells, against alloy films' coercive fields: 4.0 times as large on 9 values (mark 50%). This missed our marks. In clamped AlScN it's 6 times. Films switch by nuclei and moving walls.", "That slope's relative changes, against those of coercive fields: the changes are 39% off; 12 of 14 go the right way. This met our marks.", "Barriers have no measured values. Other dopants weren't checked, nor the effects of vacancies.", "VASP's r²SCAN+rVV10 differs by 1% on 6 barriers (of 228 meV per formula unit on average).", "In undoped crystals, on 24 barriers (of 409 meV per formula unit on average), the differences from the RPA are 3% for r²SCAN+rVV10, 4% for r²SCAN, 8% for PBEsol, 4% for LDA and 2% for HSE06.", "The free path is searched twice, the second time harder, and the lower sound one is kept. ", "Our DFT code warns that the Berry phases' mesh is coarse, but 2×2×4 k-points changed 7 polarisations by 0.2% at most.", "Another quasi-random arrangement of the dopants changed 12 uniform barriers by 4% on average, and 19 meV per formula unit at most."], "starting_state": {"r²SCAN+rVV10": {"a_A": 3.227, "c_A": 5.106, "c_over_a": 1.582, "mean_u": 0.3852, "least_and_most_buckling_of_a_column_A": [0.18, 0.72], "volume_per_cation_site_A3": 23.03, "by_element": {"Al": {"coordination": 4.0, "bond_A": 1.909, "bader_charge_e": 2.49}, "Gd": {"coordination": 4.0, "bond_A": 2.238, "bader_charge_e": 1.87}, "N": {"coordination": 3.6, "bond_A": 1.924, "bader_charge_e": -2.39}}}, "gap_eV": {"r²SCAN+rVV10": 3.71, "HSE06": 4.45}}, "uniform_reversal": {"by the layered hexagonal structure": {"motion": "Each buckled layer flattens, and buckles the other way.", "barrier_meV_per_formula_unit": {"r²SCAN+rVV10": 266.1, "r²SCAN": 274.0, "PBEsol": 217.8, "LDA": 219.3, "HSE06": 260.8}, "polarisation_uC_per_cm2": {"r²SCAN+rVV10": 121.2, "r²SCAN": 121.0, "PBEsol": 120.1, "LDA": 121.9}, "steepest_slope_as_a_field_there_and_back_MV_per_cm": {"r²SCAN+rVV10": [33.6, 32.4], "r²SCAN": [34.0, 32.8], "PBEsol": [28.6, 27.7], "LDA": [29.3, 28.5]}, "reversed_state's_energy_meV_per_formula_unit": {"r²SCAN+rVV10": 7.2, "r²SCAN": 7.0, "PBEsol": 6.2, "LDA": 6.7}, "r²SCAN+rVV10": {"anions'_mean_travel_against_the_cations_A": 1.17, "effective_charge_of_an_anion_over_that_travel_e": -2.98, "images": {"charge_switched_uC_per_cm2": [0.0, 6.4, 15.7, 30.2, 52.7, 83.4, 120.6, 157.7, 188.3, 210.9, 226.2, 236.0, 242.4], "energy_meV_per_formula_unit": [0.0, 13.8, 58.0, 122.3, 193.3, 246.9, 266.1, 247.6, 197.3, 130.5, 66.5, 21.2, 7.2], "largest_force_left_eV_per_A": 0.08}}, "top": {"r²SCAN+rVV10": {"a_A": 3.417, "c_A": 4.387, "c_over_a": 1.284, "mean_u": 0.4993, "least_and_most_buckling_of_a_column_A": [-0.02, 0.01], "volume_per_cation_site_A3": 22.17, "by_element": {"Al": {"coordination": 4.2, "bond_A": 1.952, "bader_charge_e": 2.5}, "Gd": {"coordination": 4.8, "bond_A": 2.257, "bader_charge_e": 1.87}, "N": {"coordination": 3.9, "bond_A": 1.97, "bader_charge_e": -2.4}}}, "gap_eV": {"r²SCAN+rVV10": 2.53, "HSE06": 3.26}}}}, "lowest_free_path_found": {"search": "PET-MAD relaxed 10 paths, towards 1 reversed state. The one that was kept, by its r²SCAN+rVV10 top, began as the route by the layered hexagonal structure, taken by single columns. It has 19 high summits in PET-MAD, of which r²SCAN+rVV10 refined 1.", "barrier_meV_per_formula_unit": {"r²SCAN+rVV10": 64.0, "r²SCAN": 61.0, "PBEsol": 62.1, "LDA": 64.6, "HSE06": 59.6}, "r²SCAN+rVV10": {"barrier_eV_per_cell": 3.07, "barrier_over_the_lowest_uniform_one": 0.24, "columns_at_the_top": {"under a fifth of the way": 7, "on their way": 1, "over four fifths of the way": 16}}, "top": {"r²SCAN+rVV10": {"a_A": 3.239, "c_A": 5.142, "c_over_a": 1.588, "mean_u": 0.5408, "least_and_most_buckling_of_a_column_A": [-0.72, 0.73], "volume_per_cation_site_A3": 23.36, "by_element": {"Al": {"coordination": 3.9, "bond_A": 1.903, "bader_charge_e": 2.49}, "Gd": {"coordination": 4.1, "bond_A": 2.251, "bader_charge_e": 1.89}, "N": {"coordination": 3.5, "bond_A": 1.917, "bader_charge_e": -2.39}}}, "gap_eV": {"r²SCAN+rVV10": 3.31, "HSE06": 4.03}}}, "changes": {"from": "AlN, stress-free", "the barrier to uniform reversal by the layered hexagonal structure, in meV per formula unit": {"r²SCAN+rVV10": 39.9, "r²SCAN": 39.2, "PBEsol": 23.3, "LDA": 25.2, "HSE06": 37.2, "methods_agree_on_the_sign": "yes"}, "the barrier on the lowest free path found, in meV per formula unit": {"r²SCAN+rVV10": -31.0, "r²SCAN": -30.4, "PBEsol": -30.4, "LDA": -31.4, "HSE06": -32.4, "methods_agree_on_the_sign": "yes"}, "the polarisation that reverses by the layered hexagonal structure, in μC/cm²": {"r²SCAN+rVV10": -13.8, "r²SCAN": -13.7, "PBEsol": -13.7, "LDA": -14.1, "methods_agree_on_the_sign": "yes"}}, "r²SCAN+rVV10_structure_at_the_top_by_the_layered_hexagonal_structure": {"cell_A": [[10.25, 0.0, 0.0], [0.0, 11.836, 0.0], [0.0, 0.0, 8.774]], "fractional_positions": {"Al": "0.9963 0.0104 0.9689; 0.1579 0.2459 0.9703; 0.9964 0.1640 0.2235; 0.1638 0.4083 0.2046; 0.9945 0.0044 0.4744; 0.1574 0.2504 0.4720; 0.9968 0.1674 0.7193; 0.1575 0.4057 0.7359; 0.0053 0.5034 0.9576; 0.1085 0.7835 0.9700; 0.0018 0.6726 0.2201; 0.1569 0.9298 0.2075; 0.0023 0.5034 0.4868; 0.1533 0.7595 0.4732; 0.9926 0.6695 0.7245; 0.1543 0.9290 0.7348; 0.3288 0.0017 0.9702; 0.5058 0.2398 0.9845; 0.3271 0.1724 0.2067; 0.5065 0.3999 0.2156; 0.5036 0.2421 0.4583; 0.3287 0.1668 0.7367; 0.3417 0.4781 0.9746; 0.5101 0.7513 0.9575; 0.4971 0.9259 0.2239; 0.5000 0.7580 0.4866; 0.5039 0.9209 0.7194; 0.8326 0.2516 0.9584; 0.6722 0.1605 0.2356; 0.6735 0.9966 0.4732; 0.8348 0.2479 0.4841; 0.6691 0.1595 0.7076; 0.8408 0.4205 0.7228; 0.6722 0.5004 0.9643; 0.8367 0.7492 0.9636; 0.8455 0.9169 0.2386; 0.6748 0.4989 0.4781; 0.8400 0.7514 0.4798; 0.6752 0.6725 0.7191; 0.8415 0.9157 0.7054", "Gd": "0.3263 0.0064 0.4727; 0.5121 0.3998 0.7250; 0.3176 0.6680 0.2021; 0.3281 0.4890 0.4653; 0.3184 0.6711 0.7410; 0.6766 0.9950 0.9722; 0.8476 0.4139 0.2216; 0.6641 0.6730 0.2237", "N": "0.9973 0.0076 0.2238; 0.1558 0.2457 0.2101; 0.9996 0.1658 0.4776; 0.1384 0.4035 0.4719; 0.9940 0.0075 0.7188; 0.1615 0.2435 0.7314; 0.9910 0.1688 0.9648; 0.1590 0.4097 0.9686; 0.0320 0.5188 0.2185; 0.1385 0.7739 0.1906; 0.0046 0.6663 0.4803; 0.1402 0.9125 0.4710; 0.0059 0.5041 0.7253; 0.1333 0.7722 0.7518; 0.9869 0.6628 0.9637; 0.1577 0.9384 0.9712; 0.3290 0.0062 0.2049; 0.5036 0.2339 0.2212; 0.3273 0.1952 0.4662; 0.5286 0.4015 0.4547; 0.3250 0.0018 0.7377; 0.5003 0.2146 0.7187; 0.3317 0.1707 0.9758; 0.5101 0.4007 0.9830; 0.3346 0.4642 0.2041; 0.4906 0.7747 0.2257; 0.3215 0.6904 0.4750; 0.5156 0.9164 0.4800; 0.3166 0.4783 0.7359; 0.5169 0.7610 0.7174; 0.3883 0.6346 0.9718; 0.4816 0.9103 0.9626; 0.6710 0.9962 0.2384; 0.8339 0.2299 0.2285; 0.6703 0.1628 0.4718; 0.8385 0.4202 0.4899; 0.6772 0.9972 0.7063; 0.8309 0.2505 0.7126; 0.6728 0.1803 0.9703; 0.8427 0.4154 0.9537; 0.6547 0.4889 0.2092; 0.8537 0.7598 0.2348; 0.6669 0.6640 0.4879; 0.8380 0.9176 0.4724; 0.6889 0.5119 0.7319; 0.8363 0.7546 0.7075; 0.6762 0.6749 0.9539; 0.8658 0.9021 0.9708"}}, "run_times": ["one route's r²SCAN+rVV10 relaxations and elastic bands in our DFT code, with starts and steps from PET-MAD (96 atoms): 1,361 s on 4 vCPUs (AMD EPYC).", "a search for paths with PET-MAD, and its r²SCAN+rVV10 saddles in our DFT code (96 atoms): 2,412 s on 8 vCPUs (AMD EPYC).", "a search for paths with PET-MAD, and its r²SCAN+rVV10 saddles in our DFT code (96 atoms): 4,582 s on 16 vCPUs (AMD EPYC).", "r²SCAN+rVV10 single points in our DFT code, with a search for lower electronic states and Bader charges (96 atoms): 320 s on 16 vCPUs (AMD EPYC).", "the phases, bands and saddle relaxed again in r²SCAN, in our DFT code, with steps from PET-MAD (96 atoms): 480 s on 8 vCPUs (AMD EPYC).", "r²SCAN single points in our DFT code, with a search for lower electronic states (96 atoms): 117 s on 16 vCPUs (AMD EPYC).", "the phases, bands and saddle relaxed again in PBEsol, in our DFT code, with steps from PET-MAD (96 atoms): 541 s on 8 vCPUs (AMD EPYC).", "PBEsol single points in our DFT code, with a search for lower electronic states (96 atoms): 120 s on 16 vCPUs (AMD EPYC).", "the phases, bands and saddle relaxed again in LDA, in our DFT code, with steps from PET-MAD (96 atoms): 400 s on 8 vCPUs (AMD EPYC).", "LDA single points in our DFT code, with a search for lower electronic states (96 atoms): 84 s on 16 vCPUs (AMD EPYC).", "HSE06 single points in our DFT code, with a search for lower electronic states (96 atoms): 36 s on one H200.", "r²SCAN+rVV10 single points in our DFT code, with a search for lower electronic states and Berry phases (96 atoms): 228 s on 8 vCPUs (AMD EPYC).", "r²SCAN single points in our DFT code, with a search for lower electronic states and Berry phases (96 atoms): 171 s on 16 vCPUs (AMD EPYC).", "PBEsol single points in our DFT code, with a search for lower electronic states and Berry phases (96 atoms): 138 s on 16 vCPUs (AMD EPYC).", "LDA single points in our DFT code, with a search for lower electronic states and Berry phases (96 atoms): 117 s on 16 vCPUs (AMD EPYC)."]}